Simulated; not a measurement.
{"formula": "BaMgVF6", "space_group": "P-31c", "property": "phonon spectrum", "method": {"name": "harmonic phonons by finite displacements in r²SCAN+U", "program": "The DFT code for the forces and phonopy 4.13 for the interpolation, with our own scripts for the force constants and sums", "known_error": "In our tests of r²SCAN on magnetic insulators, mostly with a U, the highest optical frequency at Γ, without any longitudinal shift, was typically 1% from the measured one and at worst 35% (17 crystals), and the entropy, which lacks the spins' part, up to 22% too low (4)."}, "notes": ["The force constants are from frozen waves at 4 distinct wavevectors, on a superlattice that is at least 10 Å across.", "The LO–TO splitting is from Born charges and ε∞ found by perturbation theory with PBEsol+U, on the crystal as relaxed in PBEsol+U, with a U of 2.4 eV on V, so the longitudinal modes and the highest frequency are less sure than the rest.", "The sums over the modes are given whether or not the crystal survives to each temperature, and leave out anharmonicity, thermal expansion and the spins' part.", "An instability between the calculated wavevectors could be missed, as could a weak one to a uniform strain.", "The Debye temperature is that of a Debye spectrum with the same mean frequency, and can lie far from the usual one, which rests on the sound waves.", "The dispersion's lines are in the reciprocal axes of the conventional cell, and run from Γ up to the wave that doubles the primitive cell. A point with * is interpolated, which is least sure for the lowest branches, and can make a real mode imaginary. At ζ = 0 the longitudinal modes have their shift for that direction.", "The remaining notes are on the crystal's structure and ground state.", "In our tests on five chlorides and bromides, the gap in r²SCAN with a U was up to 1.5 eV too narrow. We have tested no fluoride, whose gap may be several eV too narrow.", "r²SCAN+U can choose the wrong magnetic order, or give one to a crystal that really has none."], "caution": "Some of these results are doubtful; see the notes after them.", "values": {"has_imaginary_modes": null, "highest_frequency_cm-1": 525, "optical_frequencies_at_gamma_cm-1": [76, 76, 78, 78, 78, 93, 104, 104, 113, 113, 126, 126, 131, 171, 176, 176, 193, 194, 194, 202, 202, 236, 237, 285, 285, 290, 290, 316, 316, 318, 318, 340, 340, 346, 346, 386, 386, 394, 394, 397, 397, 397, 400, 428, 431, 431, 438, 438, 440, 443, 524], "frequencies_at_zone_boundary_cm-1": {"M": [6, 39, 42, 63, 79, 80, 80, 88, 91, 97, 119, 121, 123, 128, 147, 154, 154, 175, 175, 178, 184, 188, 206, 208, 242, 248, 257, 261, 286, 296, 297, 301, 312, 313, 348, 360, 363, 371, 387, 390, 392, 393, 403, 407, 421, 421, 422, 426, 440, 443, 446, 452, 474, 503], "L": [36, 36, 59, 59, 66, 66, 85, 85, 94, 94, 123, 123, 125, 125, 150, 150, 164, 164, 176, 176, 185, 185, 208, 208, 246, 246, 259, 259, 292, 292, 299, 299, 313, 313, 353, 353, 368, 368, 389, 389, 393, 393, 403, 403, 417, 417, 426, 426, 442, 442, 450, 450, 489, 489], "A": [42, 42, 42, 42, 64, 64, 98, 98, 98, 98, 116, 116, 119, 119, 119, 119, 178, 178, 185, 185, 198, 198, 198, 198, 243, 243, 288, 288, 288, 288, 317, 317, 317, 317, 343, 343, 343, 343, 386, 386, 395, 395, 395, 395, 398, 398, 435, 435, 435, 435, 442, 442, 525, 525]}, "dispersion_cm-1": {"(ζ, 0, 0)": {"ζ = 0": [0, 0, 0, 76, 76, 77, 78, 79, 93, 104, 113, 113, 126, 126, 131, 133, 171, 176, 176, 193, 194, 196, 202, 202, 236, 237, 285, 286, 290, 290, 316, 317, 318, 318, 340, 342, 346, 346, 386, 386, 394, 397, 397, 397, 400, 424, 428, 431, 438, 438, 440, 443, 517, 524], "ζ = 1/4*": [20, 48, 54, 69, 73, 77, 81, 84, 92, 94, 116, 121, 121, 132, 134, 139, 156, 159, 166, 179, 202, 204, 207, 210, 241, 245, 272, 276, 287, 291, 301, 303, 312, 314, 347, 353, 354, 356, 387, 387, 394, 397, 397, 404, 416, 420, 429, 431, 439, 440, 442, 462, 485, 512], "ζ = 1/2": [6, 39, 42, 63, 79, 80, 80, 88, 91, 97, 119, 121, 123, 128, 147, 154, 154, 175, 175, 178, 184, 188, 206, 208, 242, 248, 257, 261, 286, 296, 297, 301, 312, 313, 348, 360, 363, 371, 387, 390, 392, 393, 403, 407, 421, 421, 422, 426, 440, 443, 446, 452, 474, 503]}, "(ζ, ζ, 0)": {"ζ = 0": [0, 0, 0, 76, 76, 77, 78, 79, 93, 104, 113, 113, 126, 126, 131, 133, 171, 176, 176, 193, 194, 196, 202, 202, 236, 237, 285, 286, 290, 290, 316, 317, 318, 318, 340, 342, 346, 346, 386, 386, 394, 397, 397, 397, 400, 424, 428, 431, 438, 438, 440, 443, 517, 524], "ζ = 1/3*": [51, 51, 63, 63, 75, 75, 81, 81, 93, 98, 111, 112, 117, 122, 144, 144, 166, 166, 187, 187, 191, 191, 197, 200, 252, 252, 261, 261, 283, 287, 297, 299, 301, 301, 359, 359, 369, 385, 385, 393, 398, 398, 398, 401, 407, 407, 425, 425, 441, 441, 457, 471, 471, 487], "ζ = 1/2": [6, 39, 42, 63, 79, 80, 80, 88, 91, 97, 119, 121, 123, 128, 147, 154, 154, 175, 175, 178, 184, 188, 206, 208, 242, 248, 257, 261, 286, 296, 297, 301, 312, 313, 348, 360, 363, 371, 387, 390, 392, 393, 403, 407, 421, 421, 422, 426, 440, 443, 446, 452, 474, 503]}, "(0, 0, ζ)": {"ζ = 0": [0, 0, 0, 76, 76, 78, 78, 93, 103, 104, 104, 113, 113, 126, 126, 131, 171, 176, 184, 193, 194, 194, 202, 202, 236, 250, 285, 285, 290, 290, 316, 316, 318, 318, 340, 340, 346, 346, 386, 387, 394, 394, 397, 397, 397, 400, 431, 431, 438, 438, 440, 443, 523, 524], "ζ = 1/4*": [22, 22, 34, 61, 61, 85, 90, 90, 103, 103, 107, 114, 114, 124, 124, 127, 173, 179, 182, 190, 195, 195, 200, 200, 238, 248, 286, 286, 289, 289, 316, 316, 318, 318, 341, 341, 345, 345, 386, 387, 394, 394, 397, 397, 398, 399, 432, 432, 437, 437, 441, 443, 524, 525], "ζ = 1/2": [42, 42, 42, 42, 64, 64, 98, 98, 98, 98, 116, 116, 119, 119, 119, 119, 178, 178, 185, 185, 198, 198, 198, 198, 243, 243, 288, 288, 288, 288, 317, 317, 317, 317, 343, 343, 343, 343, 386, 386, 395, 395, 395, 395, 398, 398, 435, 435, 435, 435, 442, 442, 525, 525]}}, "density_of_states": {"bin_width_cm-1": 40, "percent_of_modes": [2, 10, 10, 10, 8, 5, 7, 12, 5, 11, 12, 6, 3, 0]}, "mean_frequency_cm-1": 260, "mean_frequency_by_element_cm-1": {"Ba": 96, "Mg": 349, "V": 262, "F": 272}, "debye_temperature_of_the_mean_frequency_K": 498, "widest_gap_cm-1": 25, "branch_groups": [{"branches": 24, "range_cm-1": [0, 211], "kinetic_energy_percent": {"F": 60, "Ba": 24, "V": 13}}, {"branches": 10, "range_cm-1": [236, 318], "kinetic_energy_percent": {"F": 78, "Mg": 14}}, {"branches": 20, "range_cm-1": [340, 525], "kinetic_energy_percent": {"F": 69, "Mg": 19, "V": 12}}], "zero_point_energy_meV_per_atom": 48.3, "vibrational_free_energy_meV_per_atom": {"50 K": 48, "100 K": 45, "200 K": 31, "298 K": 8, "600 K": -101, "1000 K": -304}, "vibrational_entropy_J_per_K_mol_atoms": {"50 K": 2.9, "100 K": 8.1, "200 K": 18.2, "298 K": 26.2, "600 K": 42.2, "1000 K": 54.6}, "isochoric_heat_capacity_J_per_K_mol_atoms": {"50 K": 5.0, "100 K": 10.7, "200 K": 18.3, "298 K": 21.4, "600 K": 24.0, "1000 K": 24.6}, "isochoric_specific_heat_at_298_K_J_per_g_K": 0.589, "mean_on_site_force_constant_N_per_m": {"Ba": 101, "Mg": 198, "V": 263, "F": 101}, "rms_displacement_along_one_axis_at_298_K_Å": null, "rms_displacement_along_one_axis_at_0_K_Å": null, "rms_displacement_by_axis_at_298_K_Å": null}, "structure": {"cell": {"a": 5.41, "c": 11.091}, "sites": [["Ba", "2b", 0, 0, 0], ["Mg", "2c", "1/3", "2/3", 0.25], ["V", "2d", "2/3", "1/3", 0.25], ["F", "12i", 0.0132, 0.3782, 0.1498]], "relaxed_in": "r²SCAN+U (U = 1 eV on V)", "starting_structure": "a calculated one from the Alexandria database"}, "ground_state": {"method": "r²SCAN+U", "program": "dft", "energy_above_hull_meV_per_atom": 30, "magnetic_order": "ferromagnetic", "kind_of_order_is_decided_in_this_method": false}, "notes_on_the_results": {"notes": ["The mode of 6 cm⁻¹ at M is within the calculation's noise of zero, and so might be imaginary.", "The optical frequencies at Γ are without the shift of the longitudinal modes, which takes none above the highest.", "The zone's boundary is listed only where a wave doubles the cell. The softest mode there has 44% of its kinetic energy on Ba and 42% on F, and moves the atoms mostly perpendicular to c. F moves furthest.", "A mode at Γ or on the zone's boundary is too soft, beside the calculation's noise, to be sure of its frequency or that it's real, so the displacements are unsettled and may be far off, and the sums at 50 to 200 K are less sure than the rest.", "The forces are those of its calculated ferromagnetic order at 0 K.", "The remaining notes are on the crystal's structure and ground state.", "The magnetic order is undecided, since the lowest states are too close to rank with confidence.", "The gap depends on the order: in r²SCAN+U and on the same k-points, another state, with opposed spins and no net moment, has a gap that is 0.10 eV wider."]}, "run_times": {"this_property": ["r²SCAN+U single point (18 atoms, 96 k-points, spin-polarised): 30 s on 4 vCPUs (AMD EPYC).", "r²SCAN+U single point, 47 runs (spin-polarised): from 22 s (18 atoms, 96 k-points) to 73 s (36 atoms, 48 k-points) on 16 vCPUs (AMD EPYC), summing to 37 min.", "PBEsol+U single point, 2 runs (18 atoms, spin-polarised): 10 s (48 k-points) and 23 s (196 k-points) on 4 vCPUs (AMD EPYC).", "PBEsol+U relaxation (18 atoms, 48 k-points, spin-polarised, 5 steps): 13 s on 16 vCPUs (AMD EPYC).", "PBEsol+U single point with band energies, 2 runs (18 atoms, 196 k-points, spin-polarised): 12 s (bands at 15 k-points) and 14 s (bands at 36 k-points) on 16 vCPUs (AMD EPYC).", "PBEsol+U DFPT permittivity and Born charges with their ground state (18 atoms, 75 k-points, further k-points of its own for the field's response, spin-polarised): 35 s on 16 vCPUs (AMD EPYC).", "phonopy, phonon spectrum and thermal properties from given force constants (18 atoms): 6 s on 4 vCPUs (AMD EPYC).", "phonopy, phonon density of states from given force constants (18 atoms): 3 s on 4 vCPUs (AMD EPYC).", "phonopy, phonon dispersion from given force constants (18 atoms): 2 s on 4 vCPUs (AMD EPYC).", "Together these used 10 vCPU-hours."]}}